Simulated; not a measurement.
{"material": "amorphous SiO₂/largely crystalline HfO₂ with an oxide layer of 75% Sn and 25% Mo", "family": "dipole layers between amorphous silica and largely crystalline hafnia", "design": {"dopant": "Sn", "codopant": "Mo", "share": 25}, "added_cations_1e14_per_cm2": {"Mo": 1.81, "Sn": 5.44}, "method": "Learned potentials made this structure. NEP89 quenched the two films, and PET-MAD relaxed them, and then, with every mass set to 25 u, melted the middle of the stack at 5000 K, held it at 3200 K for 4.5 ps, cooled it to 1400 K in 9 ps and then to 100 K, and relaxed it. r²SCAN at 500 eV (PAW, Γ point, dipole correction) then relaxed it for up to 12 steps, towards 0.12 eV/Å. Atoms tagged 0 stayed where the potentials put them, and those tagged 2 moved as one body. The undoped stacks' and crystalline oxides' values were calculated beforehand in the DFT code, with the same PAW files. A threshold shift is the vacuum step of a blank, which is the same stack with a layer of HfO₂, less this stack's.", "check_against_measurements": "This method missed its check: for six elements, differences between mean shifts were 0.32 V off, where 0.25 was allowed and predicting no change gives 0.44. That supports a large change's direction, and not its size. The other quantities are unchecked. No measured shift was compared for Mo. No measured shift was compared for Sn.", "limits": "There is no silicon channel, gate metal or fixed charge, and the layer was put at the interface by hand. The potentials have no explicit long-range electrostatics. PET-MAD's energies favour large dipoles more than r²SCAN's do, so it probably exaggerates differences between layers. The slab's free faces can set its gap. The melt's height is fixed by an assumed volume for each oxide, which the added thickness mostly repeats.", "note": "This is one small glass. Its step scatters from glass to glass by 0.6 to 1.2 V, depending on the layer, so only the mean of many is a prediction. A state's shares are as the DFT code divides it among the atoms, and another division would give other shares.", "zero_of_the_shifts": "The blank only adds HfO₂ to HfO₂, which should shift nothing, yet its vacuum step lies 0.26 ± 0.05 V from that of the stack with no layer, for an unknown cause. So the zero of these shifts is unsure by about that much, and those from the blank were mostly more negative than the measured ones. This layer's mean shift is negative from the blank and positive from the stack with no layer, so the calculation doesn't show which way it moves a threshold.", "threshold_shift_of_all_cells_V": {"mean": -0.128, "standard_error": 0.074, "cells": 120, "mean_from_the_stack_with_no_layer": 0.146}, "r2SCAN": {"vacuum_step_hafnia_less_silica_eV": -2.141, "slab_gap_eV": 2.177, "highest_filled_state_shares": {"O": 0.96, "Si": 0.0, "Hf": 0.01, "Sn": 0.02, "Mo": 0.01}, "lowest_empty_state_shares": {"O": 0.38, "Si": 0.0, "Hf": 0.03, "Sn": 0.04, "Mo": 0.55}, "threshold_shift_V": 1.165, "largest_force_left_eV_per_angstrom": 0.083, "dopants": {"Mo": {"effective_coordination_number": 4.12, "oxygen_bond_angstrom": 1.788, "share_of_its_oxygens_on_Si": 0.0, "share_of_its_oxygens_on_Hf": 0.38}, "Sn": {"effective_coordination_number": 5.2, "oxygen_bond_angstrom": 2.037, "share_of_its_oxygens_on_Si": 0.27, "share_of_its_oxygens_on_Hf": 0.58}}, "Si_O_Si_bridges": 43, "oxygens_on_one_Si": 10, "O_O_bonds": 0}, "structure_from_the_learned_potentials": {"cell_angstrom": [10.5, 10.5, 30.0], "elements": "O O O O O O Si O Si Si Si O O O O O Si Si Si O O O O O O Si Si Si O O O Si O O O O Si O O O O Si O O O O Si Si O O Si Si O O Si O O O O O Si Si Si Si O O O Si O O O Si O O Hf O O Hf O Hf O O O Hf O Hf O O O O Hf O Hf Hf Hf Hf O O O O O O Hf O O O Hf O Hf O O O O Hf O O Hf Hf O O O Hf O O Hf O Hf O O O Hf Hf O O O Hf Hf O O O O Hf O O O O O O Sn Sn O Mo O O Sn O O O O O O Sn Sn O Sn O O Mo O O", "tags": "10111001101101000101001001100010000101111001000010001111001111100101010121112212222122111221211121121122211112112222121221122112211122122111222111111111111111111111111111", "positions_angstrom": [[7.863, 2.667, 9.874], [5.072, 6.774, 6.578], [6.474, 5.005, 9.422], [7.604, 4.474, 11.778], [0.634, 8.796, 12.663], [7.881, 7.636, 6.241], [1.552, 8.604, 6.584], [9.145, 8.494, 10.628], [3.242, 5.616, 9.824], [4.148, 9.952, 6.416], [8.488, 9.895, 11.166], [4.549, 6.655, 10.209], [2.979, 3.093, 6.486], [9.443, 3.831, 13.961], [3.766, 5.393, 8.308], [9.77, 1.144, 8.673], [4.413, 2.364, 6.717], [7.755, 10.412, 13.993], [8.202, 1.289, 9.077], [3.282, 4.144, 10.525], [1.189, 4.68, 8.068], [5.832, 3.13, 6.409], [1.683, 0.678, 12.563], [2.469, 7.542, 7.448], [9.342, 5.638, 5.52], [4.983, 0.629, 15.371], [2.555, 1.617, 13.565], [9.357, 4.074, 5.967], [6.7, 7.83, 8.433], [0.802, 9.751, 7.447], [1.671, 6.177, 9.853], [0.252, 5.694, 8.928], [4.373, 0.968, 5.869], [9.897, 6.681, 7.928], [2.63, 5.498, 5.985], [9.274, 6.627, 12.405], [3.447, 0.871, 8.87], [6.387, 2.46, 18.552], [0.968, 9.981, 10.139], [5.554, 3.031, 11.039], [4.646, 9.994, 16.494], [7.42, 2.819, 6.689], [1.883, 1.278, 8.687], [6.236, 0.14, 14.468], [0.444, 3.66, 5.879], [4.423, 2.023, 8.306], [1.805, 4.212, 6.611], [0.62, 0.262, 8.687], [8.693, 1.148, 14.485], [3.784, 10.035, 8.009], [9.432, 7.019, 6.388], [6.34, 7.835, 6.855], [3.388, 2.653, 12.624], [9.595, 5.721, 10.079], [6.13, 6.616, 9.646], [7.534, 9.886, 12.463], [8.34, 2.939, 5.281], [7.462, 1.465, 7.622], [7.183, 6.989, 10.818], [3.685, 1.252, 10.461], [3.969, 2.759, 11.114], [8.806, 6.926, 10.875], [6.184, 3.083, 17.013], [3.541, 6.37, 7.034], [8.438, 3.956, 7.365], [7.691, 0.015, 9.9], [2.795, 9.296, 5.711], [6.883, 3.808, 10.523], [5.598, 9.187, 6.291], [9.708, 0.344, 11.67], [0.24, 7.899, 5.844], [0.697, 10.168, 11.77], [7.755, 3.065, 22.701], [5.325, 2.066, 16.091], [2.565, 6.602, 20.589], [9.111, 3.106, 19.078], [7.754, 10.066, 22.702], [3.916, 1.311, 23.198], [3.654, 1.248, 21.079], [1.251, 6.56, 24.293], [7.798, 1.313, 24.658], [10.283, 6.562, 22.899], [10.282, 3.062, 22.901], [7.667, 3.093, 20.513], [2.546, 4.811, 24.669], [1.251, 3.06, 24.294], [3.592, 8.35, 21.124], [9.064, 8.396, 17.384], [6.189, 10.118, 19.17], [7.798, 4.812, 24.656], [6.506, 3.059, 24.288], [9.008, 10.199, 19.198], [9.168, 4.811, 23.186], [2.339, 3.061, 20.559], [6.902, 8.91, 17.629], [7.615, 10.249, 20.623], [0.105, 1.31, 24.714], [7.6, 3.378, 16.337], [1.267, 4.922, 20.28], [5.359, 1.31, 24.719], [3.518, 10.277, 18.986], [7.012, 7.753, 19.325], [1.252, 10.059, 24.294], [0.104, 4.812, 24.715], [2.505, 6.564, 22.712], [6.424, 1.454, 20.894], [1.71, 2.932, 16.579], [6.512, 4.859, 20.152], [2.317, 9.944, 20.546], [10.281, 10.06, 22.902], [0.958, 9.981, 18.709], [1.169, 1.276, 20.678], [5.029, 10.06, 22.906], [6.505, 6.559, 24.287], [2.546, 1.314, 24.67], [5.358, 8.309, 24.719], [7.827, 6.465, 20.564], [9.168, 1.311, 23.186], [1.187, 2.945, 18.762], [2.503, 3.065, 22.711], [7.756, 6.564, 22.701], [10.42, 4.696, 18.723], [1.178, 8.092, 20.364], [2.546, 8.313, 24.668], [3.918, 8.31, 23.196], [8.873, 8.362, 21.031], [10.016, 8.359, 19.179], [5.358, 4.81, 24.719], [7.798, 8.312, 24.656], [7.695, 10.498, 16.775], [10.302, 1.349, 19.192], [9.235, 2.793, 15.544], [0.104, 8.309, 24.716], [5.029, 3.06, 22.906], [3.782, 6.431, 15.138], [6.505, 10.059, 24.288], [9.169, 8.31, 23.186], [3.676, 6.359, 18.969], [10.443, 4.053, 16.758], [8.856, 4.706, 21.13], [5.03, 6.559, 22.904], [3.916, 4.81, 23.198], [2.503, 10.066, 22.712], [8.793, 6.538, 14.874], [2.633, 4.736, 16.683], [0.926, 6.438, 17.819], [0.965, 9.573, 15.877], [1.609, 2.416, 14.647], [9.6, 10.093, 16.33], [10.075, 7.74, 13.964], [1.113, 6.786, 15.02], [5.521, 6.711, 14.956], [5.722, 7.838, 13.725], [3.666, 0.77, 14.414], [2.592, 9.98, 17.11], [6.336, 5.198, 14.354], [8.946, 1.375, 21.0], [2.743, 1.416, 17.075], [6.168, 7.453, 16.477], [10.253, 1.448, 16.982], [8.782, 9.216, 14.612], [4.799, 4.792, 19.118], [8.18, 5.212, 13.498], [3.713, 4.769, 21.084], [4.947, 1.2, 19.444], [3.87, 2.987, 19.205], [9.354, 6.376, 19.262], [2.121, 6.488, 16.445], [2.909, 7.974, 17.019], [5.45, 4.513, 17.27]]}, "structure_after_r2SCAN": {"cell_angstrom": [10.5, 10.5, 30.0], "elements": "O O O O O O Si O Si Si Si O O O O O Si Si Si O O O O O O Si Si Si O O O Si O O O O Si O O O O Si O O O O Si Si O O Si Si O O Si O O O O O Si Si Si Si O O O Si O O O Si O O Hf O O Hf O Hf O O O Hf O Hf O O O O Hf O Hf Hf Hf Hf O O O O O O Hf O O O Hf O Hf O O O O Hf O O Hf Hf O O O Hf O O Hf O Hf O O O Hf Hf O O O Hf Hf O O O O Hf O O O O O O Sn Sn O Mo O O Sn O O O O O O Sn Sn O Sn O O Mo O O", "tags": "10111001101101000101001001100010000101111001000010001111001111100101010121112212222122111221211121121122211112112222121221122112211122122111222111111111111111111111111111", "positions_angstrom": [[7.839, 2.633, 9.894], [5.072, 6.774, 6.578], [6.449, 4.975, 9.388], [7.635, 4.499, 11.705], [0.662, 8.603, 12.594], [7.881, 7.636, 6.241], [1.552, 8.604, 6.584], [9.14, 8.338, 10.501], [3.236, 5.594, 9.828], [4.148, 9.952, 6.416], [8.409, 9.696, 11.035], [4.543, 6.628, 10.212], [2.979, 3.093, 6.486], [9.171, 3.431, 13.897], [3.766, 5.393, 8.308], [9.77, 1.144, 8.673], [4.413, 2.364, 6.717], [7.424, 9.969, 13.748], [8.202, 1.289, 9.077], [3.274, 4.121, 10.551], [1.189, 4.68, 8.068], [5.832, 3.13, 6.409], [1.58, 0.566, 12.388], [2.469, 7.542, 7.448], [9.342, 5.638, 5.52], [4.708, 0.078, 15.211], [2.478, 1.402, 13.429], [9.357, 4.074, 5.967], [6.7, 7.83, 8.433], [0.802, 9.751, 7.447], [1.666, 6.16, 9.86], [0.252, 5.694, 8.928], [4.373, 0.968, 5.869], [9.897, 6.681, 7.928], [2.63, 5.498, 5.985], [9.246, 6.55, 12.402], [3.447, 0.871, 8.87], [6.007, 1.895, 18.46], [0.89, 9.902, 10.084], [5.547, 3.032, 11.078], [4.368, 9.425, 16.328], [7.42, 2.819, 6.689], [1.883, 1.278, 8.687], [5.91, -0.454, 14.27], [0.444, 3.66, 5.879], [4.423, 2.023, 8.306], [1.805, 4.212, 6.611], [0.62, 0.262, 8.687], [8.245, 0.749, 14.301], [3.784, 10.035, 8.009], [9.432, 7.019, 6.388], [6.34, 7.835, 6.855], [3.38, 2.504, 12.633], [9.59, 5.613, 10.059], [6.114, 6.592, 9.631], [7.287, 9.584, 12.188], [8.34, 2.939, 5.281], [7.462, 1.465, 7.622], [7.156, 6.931, 10.817], [3.704, 1.227, 10.453], [3.963, 2.726, 11.125], [8.778, 6.793, 10.861], [5.854, 2.518, 16.915], [3.541, 6.37, 7.034], [8.438, 3.956, 7.365], [7.71, -0.052, 9.794], [2.795, 9.296, 5.711], [6.862, 3.797, 10.503], [5.598, 9.187, 6.291], [9.586, 0.077, 11.722], [0.24, 7.899, 5.844], [0.612, 9.977, 11.706], [7.309, 2.406, 22.489], [5.057, 1.481, 15.98], [2.08, 5.972, 20.385], [8.711, 2.457, 18.908], [7.308, 9.407, 22.49], [3.47, 0.652, 22.986], [3.207, 0.631, 20.89], [0.805, 5.901, 24.082], [7.352, 0.654, 24.446], [9.837, 5.903, 22.688], [9.836, 2.403, 22.69], [7.225, 2.432, 20.317], [2.1, 4.152, 24.458], [0.805, 2.401, 24.082], [3.167, 7.688, 20.905], [8.573, 7.857, 17.156], [5.748, 9.577, 18.96], [7.352, 4.154, 24.445], [6.059, 2.401, 24.076], [8.658, 9.517, 19.038], [8.722, 4.152, 22.974], [1.898, 2.394, 20.365], [6.407, 8.428, 17.41], [7.198, 9.5, 20.398], [-0.341, 0.652, 24.502], [7.273, 2.894, 16.3], [0.812, 4.281, 20.111], [4.913, 0.651, 24.507], [3.109, 9.684, 18.813], [6.663, 7.367, 19.228], [0.805, 9.401, 24.082], [-0.342, 4.153, 24.504], [2.059, 5.905, 22.5], [5.998, 0.779, 20.749], [1.344, 2.331, 16.466], [6.044, 4.271, 19.967], [1.891, 9.275, 20.342], [9.835, 9.402, 22.691], [0.581, 9.294, 18.374], [0.728, 0.566, 20.478], [4.583, 9.402, 22.694], [6.059, 5.901, 24.075], [2.1, 0.655, 24.459], [4.912, 7.651, 24.507], [7.366, 5.852, 20.354], [8.722, 0.652, 22.974], [0.762, 2.269, 18.619], [2.057, 2.406, 22.499], [7.31, 5.906, 22.489], [9.974, 4.067, 18.569], [0.737, 7.49, 20.17], [2.1, 7.654, 24.456], [3.472, 7.652, 22.985], [8.512, 7.662, 20.848], [9.598, 7.639, 18.882], [4.912, 4.152, 24.507], [7.351, 7.653, 24.444], [7.257, 10.022, 16.646], [9.862, 0.701, 19.014], [8.837, 2.306, 15.385], [-0.342, 7.651, 24.504], [4.583, 2.402, 22.694], [3.546, 5.488, 15.218], [6.059, 9.401, 24.076], [8.723, 7.652, 22.974], [3.205, 5.739, 18.76], [10.096, 3.467, 16.632], [8.409, 4.09, 20.907], [4.584, 5.901, 22.693], [3.47, 4.151, 22.986], [2.057, 9.408, 22.5], [8.993, 6.233, 14.886], [2.255, 4.073, 16.86], [0.527, 5.982, 17.742], [0.441, 8.846, 15.561], [1.506, 2.149, 14.514], [9.12, 9.545, 16.156], [10.173, 7.579, 13.993], [1.054, 6.117, 14.959], [5.175, 6.075, 14.864], [5.064, 7.27, 13.682], [3.451, 0.364, 14.229], [2.217, 9.322, 16.947], [6.355, 4.848, 14.249], [8.499, 0.719, 20.783], [2.311, 0.718, 16.778], [5.822, 6.85, 16.358], [9.875, 0.851, 16.748], [8.445, 8.796, 14.357], [4.325, 4.163, 18.936], [8.237, 5.065, 13.478], [3.263, 4.12, 20.858], [4.535, 0.609, 19.312], [3.432, 2.333, 18.995], [8.82, 5.711, 18.968], [1.869, 5.834, 16.462], [2.661, 7.406, 16.851], [5.067, 3.919, 17.136]]}, "run_times": ["melt and quench of 2 cells with the learned potential PET-MAD, 64 runs (170 atoms): 3,435 to 5,877 s each on 4 vCPUs (AMD EPYC, Intel Xeon).", "r²SCAN relaxation, 128 runs (170 atoms): 149 to 1,060 s each on 16 vCPUs (AMD EPYC, Intel Xeon).", "HSE06 single point, 3 runs (170 atoms): 478 to 799 s each on 16 vCPUs (AMD EPYC, Intel Xeon)."]}